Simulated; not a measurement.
{"formula": "Na4Pt3RhO8", "space_group": "C2/m", "property": "magnetic ground state among collinear orders", "method": {"name": "r²SCAN", "program": "dft", "known_error": "On insulators without a U in our tests, it told rightly whether a magnet has a net moment or is an antiferromagnet in 124 of 135, missed measured ordered moments by 0.4 μB on average, and gave an order to 9 of 22 that really have none. Its competing phases and elements may have used any of our builds. Put on one zero, their energies agreed within 0.13 meV per atom in nine of ten, but about one magnetic run in fifty ended in another state."}, "notes": ["The moments are spins alone, and a site's is that within a sphere whose radius is about 0.4 of its atom's shortest bond. That holds only a third to three quarters of a 4d or 5d ion's spin.", "A label such as Pt2 counts that element's sites, in the structure's order.", "The values with spin–orbit coupling rest on a further run, with no atom moved and the spins started along c. All the others leave it out.", "The magnetic orders were compared without spin–orbit coupling, which is strong on Rh, and can change which is lowest."], "caution": "Some of these results are doubtful; see the notes after them.", "structure": {"cell": {"a": 11.808, "b": 6.092, "c": 5.96, "beta": 115.17}, "sites": [["Na", "2a", 0, 0, 0], ["Na", "2b", 0, 0.5, 0], ["Na", "4f", 0.25, 0.25, 0.5], ["Pt", "2c", 0, 0, 0.5], ["Pt", "4e", 0.25, 0.25, 0], ["Rh", "2d", 0, 0.5, 0.5], ["O", "4i", 0.1849, 0, 0.7506], ["O", "4i", 0.3197, 0, 0.2433], ["O", "8j", 0.0391, 0.2506, 0.3211]], "relaxed_in": "r²SCAN", "starting_structure": "a calculated one from the Alexandria database"}, "values": {"magnetic_order": "antiferromagnetic", "kind_of_order_is_decided_in_this_method": true, "net_moment_μB_per_formula_unit": 0.0, "site_moments_μB": {"Pt2": [0.04, -0.04, 0.0], "Rh": [0.4, -0.4], "O2": [0.04, -0.04], "O3": [0.05, -0.05]}, "with_spin_orbit": {"sizes_of_spin_moments_μB": {"Rh": 0.37}}, "without_it_on_the_same_k_points": {"sizes_of_spin_moments_μB": {"Rh": 0.39}}, "list_of_orders": [{"order": "the ground state's order (spins opposed in none of the Rh–Rh pairs at 5.96 Å, all at 6.09 Å and half at 6.64 Å)", "energy_meV_per_magnetic_atom": -3.9}, {"order": "spins opposed in all of the Rh–Rh pairs at 5.96 Å, all at 6.09 Å and half at 6.64 Å", "energy_meV_per_magnetic_atom": -3.5}, {"order": "parallel spins", "energy_meV_per_magnetic_atom": 0}, {"order": "spins opposed in all of the Rh–Rh pairs at 5.96 Å, none at 6.09 Å and all at 6.64 Å", "energy_meV_per_magnetic_atom": 1.5}]}, "ground_state": {"method": "r²SCAN", "program": "dft", "energy_above_hull_meV_per_atom": 78}, "notes_on_the_results": {"notes": ["By their coarse meshes of k-points, the list's energies can be several meV off.", "Spins are parallel out to 5.96 Å, and opposed in all of the Rh–Rh pairs at 6.09 Å and in half at 6.64 Å. The spins form alternating (110) layers, 5.3 Å apart.", "This is the lowest state found from ten collinear starts. The list's distances and energies, per Rh, are from rougher runs with fewer k-points, on the structure relaxed from parallel spins. With the two compared states relaxed and with the full k-points, this state lies 5.3 meV per Rh below parallel spins. The list leaves out further states, from +1.6 up.", "The ground state's band edges weren't searched for again with spin–orbit coupling, so its gap with that may be too wide.", "Without a U, the gap in r²SCAN of a compound with moments on an open d shell can be several times too narrow."]}}